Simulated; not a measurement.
{"formula": "Rb2KUBr8", "space_group": "P2/m", "property": "relaxed structure and formation energy", "method": {"name": "r²SCAN+U (U = 1 eV on uranium)", "program": "dft", "known_error": "On oxides and halides of Ce and uranium in our tests, it missed measured formation enthalpies by 0.04 eV per atom on average."}, "notes": ["A learned potential took the relaxation's first steps, and DFT finished it. No distortion of lower symmetry was looked for, except any that an order of spins or orbitals brings, so the crystal may be unstable against one.", "The values with spin–orbit coupling rest on a further run, with no atom moved and the spins started along c. All the others leave it out.", "The hull is built from a list of measured and predicted phases of these elements, in the same method. Most of those were relaxed by a learned potential and then loosely by DFT, which in a few left the potential's cell as it was.", "The energies of the metals with a U, and of O₂, F₂ and Cl₂, each have a shift that is fitted to measured formation enthalpies.", "A label such as Br1 counts that element's sites, in the structure's order.", "The formation energy is relative to bcc Rb, bcc K, uranium's fitted energy and solid Br₂.", "Our list of phases has no other structure of this formula, so none was compared.", "The moments on uranium are the spins alone, without the orbital moment, which opposes the spin and is usually as large or larger. The real moments on uranium, and their order, may be quite different, or they may vanish.", "Uranium has no stable isotope, so this crystal is radioactive.", "Its two gaps alone don't show whether spin–orbit coupling has inverted the bands.", "The formation energy isn't corrected for spin–orbit coupling.", "In our tests on UO₂, CeO₂ and CeF₃, the gap in r²SCAN+U was about 1 to 3 eV too narrow (against the measured gaps in Chen and Kaltsoyannis, J. Phys. Chem. C 126, 11426, 2022; Lukens et al., Chemical Science, 2023; and Itoh et al., Journal of Luminescence, 2009).", "With spin–orbit coupling a gap in r²SCAN+U is usually too narrow, unless the bands are inverted, so it needn't be nearer the real one than the gap without.", "r²SCAN+U can choose the wrong magnetic order, or give one to a crystal that really has none."], "caution": "Some of these results are doubtful; see the notes after them.", "values": {"formation_energy_eV_per_atom": -1.635, "energy_above_hull_meV_per_atom": 99, "band_gap_eV": 0.35, "gap_is_direct": false, "least_direct_gap_eV": 0.36, "density_g_per_cm3": 3.37, "volume_Å3_per_atom": 44.65, "magnetic_order": "ferromagnetic", "kind_of_order_is_decided_in_this_method": false, "net_moment_μB_per_formula_unit": 1.0, "band_gap_with_spin_orbit_eV": 0.22, "dimensions_of_bonding": 3, "is_polar": false, "nearest_neighbours_Å": {"U–Br": 2.7, "K–Br": 3.11, "Rb–Br": 3.23}, "neighbours": {"Rb": "6 Br (2 at 3.23, 2 at 3.61 and 2 at 3.70 Å)", "K": "6 Br (2 at 3.11 and 4 at 3.59 Å, the nearest two 180° apart)", "U": "6 Br at 2.70 Å [UBr₆ octahedron]", "Br1": "1 K at 3.11 Å and 2 Rb at 3.23 Å", "Br2": "1 U at 2.70 Å and 2 Rb at 3.61 Å", "Br3": "1 U at 2.70 Å, 1 K at 3.59 Å and 1 Rb at 3.70 Å"}, "lowest_mixture_of_other_formulas": [{"formula": "Rb2UBr6", "space_group": "P2_1/c", "share_of_atoms": 0.5, "formation_energy_eV_per_atom": -1.859, "structure_is_from": "Alexandria"}, {"formula": "RbUBr6", "space_group": "C2/c", "share_of_atoms": 0.222, "formation_energy_eV_per_atom": -1.597, "structure_is_by_analogy": true}, {"formula": "KBr", "space_group": "Fm-3m", "share_of_atoms": 0.167, "formation_energy_eV_per_atom": -1.988, "structure_is_from": "the Materials Project"}, {"formula": "RbBr3", "space_group": "Pnma", "share_of_atoms": 0.111, "formation_energy_eV_per_atom": -1.064, "structure_is_by_analogy": true}], "energy_above_that_mixture_meV_per_atom": 99}, "structure": {"cell": {"a": 6.657, "b": 9.97, "c": 8.115, "beta": 95.81}, "sites": [["Rb", "2i", 0, 0.2389, 0], ["K", "1g", 0.5, 0, 0.5], ["U", "1h", 0.5, 0.5, 0.5], ["Br", "2m", 0.1014, 0, 0.2645], ["Br", "2n", 0.1539, 0.5, 0.2947], ["Br", "4o", 0.3559, 0.3064, 0.6885]], "relaxed_in": "r²SCAN+U (U = 1 eV on uranium)", "before_relaxation": {"source": "a calculated one from the Alexandria database", "space_group": "P2/m", "cell": {"a": 7.361, "b": 10.275, "c": 7.843, "beta": 92.78}, "sites": [["Rb", "2i", 0, 0.2316, 0], ["K", "1g", 0.5, 0, 0.5], ["U", "1h", 0.5, 0.5, 0.5], ["Br", "2m", 0.1856, 0, 0.2281], ["Br", "2n", 0.1981, 0.5, 0.2888], ["Br", "4o", 0.3538, 0.3136, 0.6923]]}}, "notes_on_the_results": {"notes": ["Another state ties with parallel spins, which are shown by convention.", "The lowest orders that were compared lie within 1 meV per magnetic atom of each other, so in this method the crystal would order only below about 10 K, if at all, unless other pairs of spins couple more strongly.", "The crystal's relaxation moved far from the starting structure.", "The magnetic order is undecided, since the lowest states are too close to rank with confidence.", "Occupations of the f shells' natural orbitals, out of 1 for each spin, with U = 1 eV on uranium: U, majority 1.00, 0.30, 0.29, 0.26, 0.08, 0.07 × 2 and minority 0.16, 0.15 × 2, 0.07 × 3, 0.00. These 5f orbitals are found without spin–orbit coupling, which would mix them, so the real states are combinations of them.", "The electrons with a U may settle in several states, and this is the lowest that a search found in this cell.", "The band gap is indirect, from the zone-boundary point k = (0, 0.5, 0) to the zone-boundary point k = (0.5, 0, 0). Both edges of the gap belong to the majority spin. The least direct gap within one spin lies at the zone-boundary point k = (0, 0.5, 0). Here k is in the reciprocal axes of the conventional cell."]}, "run_times": {"relaxation_and_ground_state": ["The learned potential PET-OMat, first guess at the structure, which DFT may not use (12 atoms): 12 s on 4 vCPUs (AMD EPYC).", "r²SCAN+U single point, 8 runs (12 atoms): from 14 s (12 k-points, spin-polarised, light settings) to 39 s (40 k-points, spin-polarised, light settings) on 4 vCPUs (AMD EPYC), summing to 3.5 min.", "r²SCAN+U single point, 17 runs (spin-polarised): from 11 s (12 atoms, 60 k-points, light settings) to 40 s (24 atoms, 18 k-points, light settings) on 16 vCPUs (AMD EPYC), summing to 6.6 min.", "r²SCAN+U search for the lowest filling of the orbitals, 2 runs (12 atoms, spin-polarised, light settings): 12 s (6 k-points) and 51 s (4 k-points) on 4 vCPUs (AMD EPYC).", "r²SCAN+U relaxation, 7 runs (spin-polarised): from 38 s (12 atoms, 36 k-points, 2 steps) to 7.2 min (24 atoms, 16 k-points, 25 steps) on 16 vCPUs (AMD EPYC), summing to 15 min.", "r²SCAN+U single point with band energies, 3 runs (12 atoms, spin-polarised): from 18 s (24 k-points, bands at 14 k-points) to 33 s (80 k-points, bands at 10 k-points) on 16 vCPUs (AMD EPYC), summing to 84 s.", "r²SCAN+U+SOC single point with band energies, 2 runs (12 atoms, 24 k-points): 82 s (bands at 14 k-points) and 5.7 min (with a search for the band edges over many further k-points) on 16 vCPUs (AMD EPYC).", "Together these used 8.3 vCPU-hours."]}}